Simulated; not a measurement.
{"formula": "HfS3", "space_group": "Cmcm", "property": "point defect", "of": {"defect": "F on S's site", "site": ["S", "4c", 0, 0.7239, 0.25]}, "method": {"name": "r²SCAN+rVV10 supercell at one k-point, searched from several starting structures in PBEsol, corrected for its size, and set against HSE06's band edges", "program": "VASP 6.6.1, with our DFT code for the band edges and the permittivity, and pydefect 0.10.1 for the correction"}, "notes": ["Charges from +1 to −1 were calculated, in a supercell of 48 atoms whose images lie 10.1 Å apart. There, at one mean-value k-point, away from Γ, VASP relaxed twelve defect structures with PBEsol, and then, with r²SCAN+rVV10, the best at each charge that the defect held. A relaxation stops, often at its first step in the second functional, once it is predicted to gain under 4 meV more in the first or 8 meV in the second, and that gain is counted. One that runs out of steps may have up to 50 meV left. The size correction (after Kumagai and Oba) uses a static permittivity of 5.5 to 14.3 by axis. Of two sites it is on the one that is lowest at a charge of +1, by 0.68 eV in PBEsol. Its other charges were started only there, and on another site its levels may differ.", "F₂ is taken as no richer than at 1000 K and 1 bar, and all else is at 0 K.", "Only the nearest neighbours are listed, so longer bonds may be left out.", "The remaining notes are on the crystal's structure and ground state.", "The gap in r²SCAN+rVV10 is typically 20 to 30% too narrow, by our tests."], "caution": "The crystal's structure or ground state is in some doubt; see the notes after the results.", "values": {"host_band_gap_eV": 1.79, "stable_charges": [1, -1], "transition_levels": [{"charges": "+1/-1", "above_valence_band_eV": 1.24, "below_conduction_band_eV": 0.56}], "formation_energy_with_fermi_level_at_valence_band_top_eV": {"+1": 0.42, "0": 1.93, "-1": 2.89}, "formation_energy_with_fermi_level_in_mid_gap_eV": 1.31, "growth_for_these_energies": {"favours_the_defect": "most", "chemical_potentials_from_elements_at_0_K_eV": {"F": -3.86, "S": -0.12}, "in_equilibrium_with": ["solid HfS₂ from the Materials Project", "solid HfF₄ (structure by analogy)"]}, "capture_of_a_carrier": {"charge_before": -1, "captures": "hole", "zero_phonon_line_eV": 0.96, "relaxation_energy_eV": 0.56, "mean_phonon_energy_meV": 18, "huang_rhys_factor": 30.4, "classical_barrier_to_nonradiative_capture_eV": 0.07, "emission_peak_if_radiative_eV": null, "emission_width_at_300_K_eV": null}}, "structure": {"cell": {"a": 5.1, "b": 18.193, "c": 3.596}, "sites": [["Hf", "4c", 0, 0.1742, 0.25], ["S", "4c", 0, 0.7239, 0.25], ["S", "8g", 0.2042, 0.9111, 0.25]], "relaxed_in": "r²SCAN+rVV10", "starting_structure": "a calculated one from the Alexandria database"}, "ground_state": {"method": "r²SCAN+rVV10", "program": "our DFT code", "energy_above_hull_meV_per_atom": 8, "magnetic_order": "none"}, "notes_on_the_results": {"notes": ["Aligned by the mean electrostatic potential, HSE06's valence-band top lies 0.35 eV below r²SCAN+rVV10's, and its conduction-band bottom 0.20 eV above r²SCAN+rVV10's, whose gap is 1.25 eV with the supercell's settings. These values leave out spin–orbit coupling, which hardly changes the ground state's gap. Unless it is said below, a deep level stays put while those edges move, so its depth changes by that edge's shift.", "The level (+1/−1) takes more than one electron at once (negative U), and there the charge 0 lies 0.27 eV higher.", "At a charge of +1, it has 2 Hf at 2.20 Å, where S had 4 Hf at 2.58 to 2.71 Å (of which 2 Hf are now 3.09 Å away), and lies 0.5 Å off the site. At a charge of −1, it has 2 Hf at 2.16 Å, where S had 4 Hf at 2.58 to 2.71 Å (of which 2 Hf are now 3.18 Å away), and lies 0.6 Å off the site.", "At a charge of −1 the defect can capture a hole from the valence-band top, which frees 0.96 eV. The atoms then move, by 3.4 amu^½ Å in mass-weighted distance, and give 0.56 eV to phonons, so the emission peaks at 0.40 eV. Of that relaxation, 0.08 eV is the correction for the cell's size, mostly for the ions' polarisation beyond it. The motion and its forces are only those within the cell. By the forces that set off that motion, the phonons' mean energy is 18 meV, and so the Huang–Rhys factor is 30. That makes the band 0.24 eV wide at half its height in the cold, and 0.41 eV at 300 K. The two states' parabolas cross 0.07 eV up, which is the classical barrier to capture without light. Any error in HSE06's gap passes into these energies. This capture is at the level (0/−1), 0.96 eV above the valence-band top and 0.83 eV below the conduction-band bottom. That isn't among the levels above, since the state at a charge of 0 misses being stable by 0.27 eV where it comes nearest. In that state, with one unpaired electron and 75% of the atoms' spin on four S, it has 2 Hf at 2.19 Å, where S had 4 Hf at 2.58 to 2.71 Å (of which 2 Hf are now 3.12 Å away), and lies 0.5 Å off the site. Stiff modes rule the phonons' mean energy, so the Huang–Rhys factor is a lower bound. By these energies so much of what the capture frees goes to phonons that it would hardly give light, so its peak and width are only for information. In our tests in GaN, this method's emission peaks were 0.15 to 0.9 eV too low.", "The remaining notes are on the crystal's structure and ground state.", "The crystal lies 8 meV per atom above another structure of this formula, one from the Materials Project in space group P2_1/m."], "on_the_method": {"known_error": "Twenty donors' levels were 0.15 eV from measured ones on average, but the seven deeper than 0.1 eV were 0.4 off and the worst 1.4; formation energies were 0.5 eV off for Schottky and Frenkel pairs, nearly all in halides, and a like calculation of neutral oxygen vacancies was 0.8 eV off."}}, "run_times": {"this_property": ["Our DFT code, r²SCAN single point, 2 runs (8 atoms): 8 s (60 k-points) and 10 s (224 k-points) on 4 vCPUs (AMD EPYC).", "Our DFT code, r²SCAN single point with band energies, 2 runs (8 atoms, 60 k-points): 6 s (bands at 4 k-points) and 10 s (bands at 68 k-points) on 4 vCPUs (AMD EPYC).", "Our DFT code, HSE06 single point with band energies (8 atoms, 96 k-points, bands at 1 k-point): 47 s on 16 vCPUs (AMD EPYC).", "Our DFT code, r²SCAN single point with band energies (8 atoms, 140 k-points, bands at 4 k-points): 5 s on 4 vCPUs (AMD EPYC).", "Our DFT code, r²SCAN DFPT Γ-point phonons, permittivity and Born charges with their ground state (8 atoms, 140 k-points, 480-point k-mesh for the density and further k-points of its own for the field's response): 55 s on 16 vCPUs (AMD EPYC).", "pydefect, finite-size charge corrections, 12 runs: 2 to 3 s each on 4 vCPUs (AMD EPYC), summing to 33 s.", "Its runs, timed or not, include those on the perfect crystal, and any on an element, but not those behind its hull of competing phases."]}}